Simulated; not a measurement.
{"formula": "CrMn3N", "space_group": "Pmn2_1", "property": "magnetic moments under pressure", "method": {"name": "r²SCAN, from cells of slightly less and more volume with the shape and atoms relaxed, at 0 K", "program": "dft", "known_error": "In our tests of r²SCAN on three strongly magnetic metals, the net moment's fall with pressure was within 12% of the measured one in two of them, but three times too small in YFe₂, and in 29 crystals whose d ln m/d ln V was 1 or more, another meta-GGA found no magnetic order in half, and typically differed by a factor of two in the rest."}, "notes": ["r²SCAN can give V, Cr or Mn moments that are too large, or that the real metal lacks, and may then make it far too soft. In one test, on ten metals in which a third or more of the atoms were of those elements and had at least 1 μB, three bulk moduli were 24 to 43% below the measured ones, and the rest within 18%.", "The remaining notes are on the crystal's structure and ground state.", "A non-collinear magnetic order, of which none was calculated, may be lower.", "r²SCAN can give a metal moments that are too large, or that the real one lacks, and can choose the wrong order.", "r²SCAN's large moments on Mn made several metals' volumes over 5% too large in our tests."], "values": {"log_moment_slope_with_log_volume": 0.94, "hydrostatic_bulk_modulus_GPa": 89.3}, "structure": {"cell": {"a": 5.724, "b": 4.784, "c": 4.531}, "sites": [["Cr", "2a", 0, 0.1777, 0], ["Mn", "2a", 0, 0.8242, 0.4797], ["Mn", "4b", 0.2504, 0.6905, 0.9772], ["N", "2a", 0, 0.496, 0.7304]], "relaxed_in": "r²SCAN", "starting_structure": "a calculated one from the Alexandria database"}, "ground_state": {"method": "r²SCAN", "program": "dft", "energy_above_hull_meV_per_atom": 92, "magnetic_order": "ferrimagnetic", "kind_of_order_is_decided_in_this_method": false}, "notes_on_the_results": {"notes": ["With 2% less and more volume (steps of 0.02 in ln V), and the shape and atoms relaxed, in the same magnetic order, the pressure changes by +1.86 and −1.71 GPa, which is a bulk modulus of 89.3 GPa. Each 1% of volume changes a by 0.37%, b by 0.32% and c by 0.31%.", "The integral of the spin density's size, which is 2.94 μB per atom, changes by −1.92% when squeezed and by +1.83% when stretched, so d ln m/d ln V is 0.94. The net moment changes by +0.054 and −0.060 μB per formula unit.", "The remaining notes are on the crystal's structure and ground state.", "Against the structure on which the magnetic orders were first compared, the lowest one's relaxation shifts atoms by up to 0.09 Å."]}, "run_times": {"this_property": ["r²SCAN relaxation in a fixed cell, 6 runs (10 atoms, 756 k-points, spin-polarised): from 46 s (2 steps) to 2.3 min (5 steps) on 16 vCPUs (Intel Xeon), summing to 7.7 min."]}}